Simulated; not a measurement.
{"formula": "Tl2Sr(SeO3)2", "space_group": "C2/m", "property": "refractive index and optical absorption", "method": {"name": "r²SCAN+rVV10 by independent particles, moved to HSE06's gap, without excitons, local fields, phonons or spin–orbit coupling", "program": "dft", "known_error": "In our tests on 54 crystals with direct gaps over 1.2 eV, it missed the refractive index measured below the gap by 3% on average, while Abbe numbers were about a quarter too high, and absorption near the edge was often only half the measured."}, "notes": ["Local fields would lower the index and the absorption most for light polarised perpendicular to its layers. In our tests on four layered semiconductors, that index less the one within the layers was 0.2 to 0.6 too high, so a large birefringence may be half the real one, and a small one many times too small or of the wrong sign. If p, d or f levels of Tl form a band edge, spin–orbit coupling mixes them, which can brighten a weak or forbidden transition, though not one that parity forbids, and can shrink the spread between polarisations.", "The onsets share the error of HSE06's gap. In our tests on 150 semiconductors to which it gave 1 to 4 eV, HSE06 missed the measured gap by 0.3 eV on average, and was up to about 1 eV too narrow in ionic ones.", "Coordinates of k are in the reciprocal axes of the conventional cell.", "The remaining notes are on the crystal's structure and ground state.", "The gap in r²SCAN+rVV10 is typically 20 to 30% too narrow, by our tests.", "With spin–orbit coupling a gap in r²SCAN+rVV10 is usually too narrow, so it needn't be nearer the real one than the gap without."], "caution": "Some of these results are doubtful; see the notes after them.", "structure": {"cell": {"a": 9.6, "b": 6.236, "c": 7.277, "beta": 111.92}, "sites": [["Tl", "4i", 0.2145, 0, 0.6533], ["Sr", "2a", 0, 0, 0], ["Se", "4i", 0.4148, 0, 0.2562], ["O", "4i", 0.2706, 0, 0.0349], ["O", "8j", 0.0248, 0.2887, 0.2475]], "relaxed_in": "r²SCAN+rVV10", "starting_structure": "a calculated one from the Alexandria database"}, "values": {"refractive_index_at_long_wavelengths": 2.01, "electronic_permittivity": 4.03, "refractive_index_at_589_nm": 2.07, "refractive_index_at_589_nm_by_polarisation": {"at 19° from c": 2.0, "along b": 2.08, "at 41° from a": 2.13}, "birefringence_at_long_wavelengths": 0.131, "birefringence_at_589_nm": 0.136, "abbe_number": 21, "onset_of_direct_absorption_at_1_per_μm_eV": 3.9, "onset_above_band_gap_eV": 0.56, "onset_of_direct_absorption_at_10_per_μm_eV": 4.52, "direct_absorption_at_589_nm_per_μm": 0, "efficiency_of_an_ideal_solar_cell_0.5_μm_thick_by_direct_absorption_percent": 0.1}, "ground_state": {"method": "r²SCAN+rVV10", "program": "dft", "energy_above_hull_meV_per_atom": 55, "magnetic_order": "none"}, "notes_on_the_results": {"notes": ["Every transition is moved up by 0.74 eV, which makes the least direct gap 3.77 eV, as in HSE06. The band gap in HSE06 is 3.34 eV, and without phonons nothing is absorbed between the two.", "The transition across r²SCAN+rVV10's least direct gap, at a point near k = (0.95, 0, −0.42), is weak: its Kane energy 2|p|²/m is 0.04 eV, as a mean over polarisations. The first transition at that point whose mean Kane energy is 1 eV or more lies 0.35 eV higher.", "Some polarisation reaches 1 per μm at 3.81 eV, and at 4.40 eV all of them do, a spread of 0.59 eV. The first polarisation lies along b and the last at 10° from a, 90° apart.", "Up to 11 eV, the mean ε₂, smoothed by 0.1 eV, has peaks of 5.0 at 6.5 eV, 3.9 at 8.2 eV and 4.3 at 9.7 eV.", "Spin–orbit coupling, which is left out, narrows the least direct gap by 0.13 eV, and may move the onsets by as much.", "The remaining notes are on the crystal's structure and ground state.", "The crystal's relaxation moved far from the starting structure."]}, "run_times": {"this_property": ["HSE06 single point with band energies (11 atoms, 48 k-points, bands at 4 k-points): 21 s on 16 vCPUs (Intel Xeon).", "r²SCAN+rVV10 single point with independent-particle optics (11 atoms, 84 k-points, 42-point k-mesh for the optics, 98 bands, k·p interpolation between the k-points): 80 s on 4 vCPUs (Intel Xeon).", "r²SCAN+rVV10 single point with independent-particle optics (11 atoms, 84 k-points, 1 k-point for the optics, 25 empty bands): 17 s on 4 vCPUs (AMD EPYC).", "Together these used 12 vCPU-minutes."]}}